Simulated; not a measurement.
{"formula": "Na3TlAs2", "space_group": "Ibam", "property": "electric field gradients and quadrupole couplings", "method": {"name": "r²SCAN+rVV10", "program": "dft", "known_error": "In our tests on 74 crystals, 83 quadrupole couplings of various elements lay typically 10% from the measured ones, and within 25% four times in five, though small ones can be far off."}, "notes": ["The gradients are for atoms at rest. Vzz is the tensor's principal value of largest size. A coupling is the size of eQVzz/h, for the isotope's tabulated quadrupole moment Q (Stone, IAEA, INDC(NDS)-0833, 2021). A site's number counts its element's sites in the structure's order.", "Spin–orbit coupling is left out, which can move the gradients at and beside Tl. In our tests it moved some heavy elements' by next to nothing, and Bi's in Bi₂Se₃ by over half.", "We haven't compared a gradient at Tl with measurement, so the known error doesn't cover it.", "The remaining notes are on the crystal's structure and ground state.", "The gap in r²SCAN+rVV10 is typically 20 to 30% too narrow, by our tests."], "structure": {"cell": {"a": 6.755, "b": 13.457, "c": 7.458}, "sites": [["Na", "4a", 0, 0, 0.25], ["Na", "8g", 0, 0.2593, 0.25], ["Tl", "4d", 0.5, 0, 0], ["As", "8j", 0.2383, 0.132, 0]], "relaxed_in": "r²SCAN+rVV10", "starting_structure": "a calculated one from the Alexandria database"}, "values": {"sites": {"Na1": {"Vzz_1e21_V_per_m2": -0.27, "asymmetry": 0.64, "isotope": "23Na", "quadrupole_coupling_size_MHz": 0.687, "highest_NQR_line_MHz": 0.366}, "Na2": {"Vzz_1e21_V_per_m2": -0.76, "asymmetry": 0.53, "isotope": "23Na", "quadrupole_coupling_size_MHz": 1.92, "highest_NQR_line_MHz": 1.0}, "Tl": {"Vzz_1e21_V_per_m2": -83.7, "asymmetry": 0.02}, "As": {"Vzz_1e21_V_per_m2": 25.6, "asymmetry": 0.0, "Vzz_axis": "towards a neighbouring Tl", "isotope": "75As", "quadrupole_coupling_size_MHz": 193, "highest_NQR_line_MHz": 96.3}}}, "ground_state": {"method": "r²SCAN+rVV10", "program": "dft", "energy_above_hull_meV_per_atom": 55, "magnetic_order": "none"}, "notes_on_the_results": {"notes": ["Among the atoms of As, Vzz lies along 2 different directions.", "By Löwdin's projections, As's p orbital along the axis of Vzz holds 1.09 electrons, and the two across it 1.58 each on average. These counts move charge from anions to cations, so they compare only between sites with like neighbours, and to about 0.03 electron. In our tests such counts followed large changes of a gradient, but not always those of about 10%.", "The remaining notes are on the crystal's structure and ground state.", "Another structure of this formula, one built by analogy with a form of Na₃AlAs₂, in space group Ibam too but with its atoms arranged differently, lies 7 meV per atom below the crystal."]}, "run_times": {"this_property": ["r²SCAN+rVV10 single point with electric field gradients (12 atoms, 135 k-points): 27 s on 4 vCPUs (Intel Xeon).", "r²SCAN+rVV10 single point (12 atoms, 135 k-points): 36 s on 4 vCPUs (Intel Xeon).", "Together these used 4.2 vCPU-minutes."]}}